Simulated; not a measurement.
{"formula": "La3ONSe2", "space_group": "C2/m", "property": "spin–orbit splittings at the band edges", "method": {"name": "r²SCAN with spin–orbit coupling", "program": "dft", "known_error": "In our tests on 11 semiconductors with no atom heavier than tellurium, r²SCAN's split-off energies were typically 5% under the measured ones (in Carrier and Wei, arXiv:cond-mat/0403409), while its gaps are usually too narrow, and its spin splittings have had only one test against measurement (Sakano et al., arXiv:1205.3005)."}, "notes": ["The bands, and so the gap, were made self-consistent with spin–orbit coupling, with no atom moved.", "The crystal has an inversion, which with time reversal keeps every level twofold, so no band's spins are split.", "Coordinates of k are in the reciprocal axes of the conventional cell.", "The remaining notes are on the crystal's structure and ground state.", "The gap in r²SCAN is typically 20 to 30% too narrow, by our tests."], "structure": {"cell": {"a": 16.218, "b": 4.165, "c": 10.097, "beta": 94.52}, "sites": [["La", "4i", 0.0327, 0, 0.2713], ["La", "4i", 0.2044, 0, 0.6738], ["La", "4i", 0.388, 0, 0.047], ["O", "4i", 0.4721, 0, 0.8539], ["N", "4i", 0.1047, 0, 0.8165], ["Se", "4i", 0.206, 0, 0.1553], ["Se", "4i", 0.3784, 0, 0.5126]], "relaxed_in": "r²SCAN", "starting_structure": "a calculated one, made by putting other elements into a structure from the Materials Project or the Crystallography Open Database and relaxing it with the learned potential PET-OMat"}, "values": {"r²SCAN_gap_without_the_coupling_eV": 2.18, "r²SCAN_gap_with_the_coupling_eV": 2.17, "valence_top_at": "near k = (0, 0.42, 0)", "conduction_bottom_at": "zone-boundary point k = (1, 0, 0)", "valence_spin_splitting_meV": 0, "valence_spin_splitting_coefficient_α_eV_Å": 0, "conduction_spin_splitting_meV": 0, "conduction_spin_splitting_coefficient_α_eV_Å": 0}, "ground_state": {"method": "r²SCAN", "program": "dft", "energy_above_hull_meV_per_atom": 6, "magnetic_order": "none"}, "notes_on_the_results": {"notes": ["Without the coupling, neither edge is a threefold level that lies clear of the other bands, so no split-off energy is given."]}, "run_times": {"this_property": ["r²SCAN+SOC single point with band energies (14 atoms, 36 k-points, with a search for the band edges over many further k-points): 60 s on 16 vCPUs (Intel Xeon)."]}}